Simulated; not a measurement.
{"material": "amorphous SiO₂/largely crystalline HfO₂ with an oxide layer of 75% Sc and 25% Ag", "family": "dipole layers between amorphous silica and largely crystalline hafnia", "design": {"dopant": "Sc", "codopant": "Ag", "share": 25}, "added_cations_1e14_per_cm2": {"Ag": 1.81, "Sc": 5.44}, "method": "Learned potentials made this structure. NEP89 quenched the two films, and PET-MAD relaxed them, and then, with every mass set to 25 u, melted the middle of the stack at 5000 K, held it at 3200 K for 4.5 ps, cooled it to 1400 K in 9 ps and then to 100 K, and relaxed it. r²SCAN at 500 eV (PAW, Γ point, dipole correction) then relaxed it for up to 12 steps, towards 0.12 eV/Å. Atoms tagged 0 stayed where the potentials put them, and those tagged 2 moved as one body. The undoped stacks' and crystalline oxides' values were calculated beforehand in the DFT code, with the same PAW files. A threshold shift is the vacuum step of a blank, which is the same stack with a layer of HfO₂, less this stack's.", "check_against_measurements": "This method missed its check: for six elements, differences between mean shifts were 0.32 V off, where 0.25 was allowed and predicting no change gives 0.44. That supports a large change's direction, and not its size. The other quantities are unchecked. No measured shift was compared for Ag. Measured with Sc alone, in other stacks: −0.05 V for a whole film of its oxide, with fixed charge taken out (Adachi et al., ECS Transactions 11(4), 157, 2007).", "limits": "There is no silicon channel, gate metal or fixed charge, and the layer was put at the interface by hand. The potentials have no explicit long-range electrostatics. PET-MAD's energies favour large dipoles more than r²SCAN's do, so it probably exaggerates differences between layers. The slab's free faces can set its gap. The melt's height is fixed by an assumed volume for each oxide, which the added thickness mostly repeats.", "note": "This is one small glass. Its step scatters from glass to glass by 0.6 to 1.2 V, depending on the layer, so only the mean of many is a prediction. A state's shares are as the DFT code divides it among the atoms, and another division would give other shares.", "zero_of_the_shifts": "The blank only adds HfO₂ to HfO₂, which should shift nothing, yet its vacuum step lies 0.26 ± 0.05 V from that of the stack with no layer, for an unknown cause. So the zero of these shifts is unsure by about that much, and those from the blank were mostly more negative than the measured ones.", "threshold_shift_of_all_cells_V": {"mean": -0.388, "standard_error": 0.074, "cells": 125, "mean_from_the_stack_with_no_layer": -0.122}, "r2SCAN": {"vacuum_step_hafnia_less_silica_eV": 0.498, "slab_gap_eV": 3.273, "highest_filled_state_shares": {"O": 0.94, "Si": 0.0, "Hf": 0.05, "Sc": 0.0, "Ag": 0.0}, "lowest_empty_state_shares": {"O": 0.64, "Si": 0.27, "Hf": 0.01, "Sc": 0.02, "Ag": 0.06}, "threshold_shift_V": -1.867, "largest_force_left_eV_per_angstrom": 0.222, "dopants": {"Ag": {"effective_coordination_number": 4.2, "oxygen_bond_angstrom": 2.419, "share_of_its_oxygens_on_Si": 0.5, "share_of_its_oxygens_on_Hf": 0.6}, "Sc": {"effective_coordination_number": 4.57, "oxygen_bond_angstrom": 2.04, "share_of_its_oxygens_on_Si": 0.43, "share_of_its_oxygens_on_Hf": 0.61}}, "Si_O_Si_bridges": 40, "oxygens_on_one_Si": 15, "O_O_bonds": 0}, "structure_from_the_learned_potentials": {"cell_angstrom": [10.5, 10.5, 29.0], "elements": "O O Si O O O O Si Si O O Si O O O Si O O Si Si Si O O Si O O O Si O O Si Si O O O O O Si Si O O O Si Si O O Si O O Si O O O O O O O O O Si O Si Si O O O O Si Si O O Si Hf O O O Hf Hf O O O Hf O Hf O Hf Hf O O Hf Hf O O O O Hf O O O O Hf Hf O Hf Hf O O O O O O O O O Hf Hf Hf Hf O O O O O Hf O O Hf O O O O Hf O O O Hf Hf O O O Hf O O O Sc O O Sc Ag O O O Sc Sc O O Sc O O Ag O Sc", "tags": "100010111010110001101101111100110011101101010001000101011110010100001000112212121111212222222122211212122112112211121222122111111112122211221221111111111111111111", "positions_angstrom": [[9.671, 2.927, 10.459], [0.514, 7.755, 8.219], [7.578, 5.099, 6.258], [5.448, 2.96, 7.612], [8.46, 2.731, 12.741], [6.96, 9.418, 6.04], [10.206, 6.126, 13.052], [8.432, 3.496, 11.323], [2.485, 0.548, 9.657], [1.35, 4.02, 5.673], [8.573, 5.504, 15.021], [0.034, 3.964, 6.658], [1.308, 1.605, 9.566], [5.004, 9.406, 12.622], [3.249, 5.728, 5.904], [6.077, 6.374, 8.511], [7.47, 6.648, 5.684], [7.092, 3.257, 10.453], [10.271, 1.407, 10.2], [3.808, 7.034, 6.668], [5.609, 3.029, 11.002], [6.361, 6.592, 12.628], [5.039, 7.69, 5.839], [7.721, 2.207, 14.128], [0.953, 7.672, 11.473], [6.931, 0.875, 13.887], [5.556, 1.393, 10.8], [7.338, 6.454, 11.395], [6.71, 7.757, 7.944], [0.316, 5.029, 7.849], [5.481, 0.48, 9.507], [4.126, 9.304, 11.328], [4.504, 6.445, 8.042], [2.979, 3.756, 7.744], [6.854, 3.455, 14.728], [2.941, 0.018, 11.143], [8.207, 5.063, 11.7], [4.164, 3.02, 8.569], [10.041, 6.84, 11.59], [6.512, 10.219, 18.268], [4.05, 3.232, 5.421], [2.059, 6.216, 9.532], [5.555, 2.891, 6.005], [10.023, 6.229, 14.713], [9.461, 0.794, 8.852], [3.743, 1.508, 8.977], [9.966, 0.881, 7.322], [0.009, 0.568, 11.523], [0.534, 10.145, 7.01], [2.902, 4.169, 6.153], [2.411, 9.718, 8.749], [6.399, 6.325, 10.079], [6.595, 4.036, 5.493], [2.618, 5.586, 12.028], [0.008, 2.388, 7.045], [5.989, 9.121, 15.937], [8.564, 7.55, 11.452], [4.963, 9.547, 9.908], [3.502, 7.853, 11.099], [0.559, 6.25, 8.86], [9.084, 4.483, 6.092], [6.498, 8.756, 17.44], [1.488, 8.949, 7.663], [4.535, 3.707, 9.967], [8.576, 0.774, 6.512], [6.12, 1.372, 5.83], [6.996, 5.216, 7.793], [7.029, 0.372, 6.766], [2.293, 6.803, 11.038], [2.605, 8.134, 6.777], [6.599, 0.377, 8.391], [6.583, 7.89, 6.32], [3.26, 4.019, 13.01], [6.992, 5.071, 17.526], [6.39, 5.545, 23.571], [1.471, 0.297, 21.765], [3.523, 3.79, 19.394], [2.582, 9.044, 22.047], [1.691, 2.541, 16.227], [9.248, 3.796, 21.567], [9.692, 3.244, 17.596], [10.451, 3.675, 19.415], [1.196, 10.39, 17.197], [5.429, 1.339, 17.726], [3.948, 2.047, 23.536], [2.167, 4.497, 16.524], [10.496, 0.294, 23.152], [4.001, 0.298, 21.571], [9.197, 2.047, 23.527], [2.585, 2.047, 22.056], [7.832, 5.544, 22.043], [9.195, 5.55, 23.523], [6.392, 9.04, 23.572], [1.671, 3.905, 18.457], [1.139, 2.045, 23.579], [5.247, 0.291, 23.156], [3.999, 3.794, 21.572], [9.031, 0.137, 17.301], [5.176, 3.542, 12.445], [6.718, 3.792, 21.764], [3.654, 7.204, 19.361], [5.245, 7.292, 23.15], [10.163, 5.528, 19.253], [5.246, 3.793, 23.157], [7.834, 2.044, 22.049], [5.18, 2.555, 19.379], [2.67, 5.614, 20.03], [1.468, 3.795, 21.766], [4.771, 1.271, 15.845], [2.669, 8.937, 19.806], [9.246, 7.294, 21.56], [6.718, 0.293, 21.762], [7.978, 2.2, 19.924], [3.137, 6.383, 17.524], [1.95, 0.264, 19.129], [10.493, 3.795, 23.155], [5.108, 5.728, 17.172], [2.582, 5.547, 22.05], [1.138, 5.547, 23.573], [9.25, 0.299, 21.564], [8.199, 9.066, 19.995], [3.996, 7.292, 21.566], [6.391, 2.041, 23.576], [8.669, 0.396, 19.294], [6.996, 2.592, 17.548], [0.058, 1.242, 19.178], [10.384, 1.487, 16.559], [2.522, 2.039, 19.994], [8.945, 2.235, 15.233], [5.081, 5.26, 19.322], [10.133, 7.719, 15.253], [10.493, 7.294, 23.147], [5.509, 6.153, 15.306], [1.465, 7.295, 21.755], [3.948, 9.043, 23.522], [7.832, 9.044, 22.042], [6.74, 3.905, 19.248], [4.062, 3.931, 17.328], [6.716, 7.294, 21.754], [1.14, 9.042, 23.572], [8.978, 7.197, 19.378], [9.197, 9.045, 23.517], [3.946, 5.547, 23.527], [3.507, 0.622, 17.968], [5.328, 10.39, 14.481], [2.06, 2.511, 12.808], [0.61, 5.238, 15.424], [9.988, 8.855, 16.865], [4.548, 7.632, 14.008], [3.247, 4.567, 14.815], [7.758, 5.521, 19.992], [10.072, 6.021, 10.138], [1.487, 0.586, 13.084], [8.137, 3.844, 16.424], [10.475, 8.194, 18.579], [3.142, 10.461, 14.19], [2.73, 0.776, 15.967], [7.967, 8.003, 17.576], [0.585, 0.676, 14.807], [0.236, 3.338, 13.897], [5.376, 7.71, 18.147], [6.781, 5.362, 14.116]]}, "structure_after_r2SCAN": {"cell_angstrom": [10.5, 10.5, 29.0], "elements": "O O Si O O O O Si Si O O Si O O O Si O O Si Si Si O O Si O O O Si O O Si Si O O O O O Si Si O O O Si Si O O Si O O Si O O O O O O O O O Si O Si Si O O O O Si Si O O Si Hf O O O Hf Hf O O O Hf O Hf O Hf Hf O O Hf Hf O O O O Hf O O O O Hf Hf O Hf Hf O O O O O O O O O Hf Hf Hf Hf O O O O O Hf O O Hf O O O O Hf O O O Hf Hf O O O Hf O O O Sc O O Sc Ag O O O Sc Sc O O Sc O O Ag O Sc", "tags": "100010111010110001101101111100110011101101010001000101011110010100001000112212121111212222222122211212122112112211121222122111111112122211221221111111111111111111", "positions_angstrom": [[9.579, 2.938, 10.445], [0.514, 7.755, 8.219], [7.578, 5.099, 6.258], [5.448, 2.96, 7.612], [8.355, 2.87, 12.745], [6.96, 9.418, 6.04], [10.007, 6.4, 13.058], [8.367, 3.589, 11.307], [2.463, 0.562, 9.656], [1.35, 4.02, 5.673], [8.282, 6.011, 15.087], [0.034, 3.964, 6.658], [1.27, 1.609, 9.597], [4.874, 9.586, 12.69], [3.249, 5.728, 5.904], [6.077, 6.374, 8.511], [7.47, 6.648, 5.684], [6.986, 3.381, 10.498], [10.212, 1.432, 10.201], [3.808, 7.034, 6.668], [5.518, 3.05, 11.031], [6.362, 6.748, 12.577], [5.039, 7.69, 5.839], [7.455, 2.594, 14.105], [0.901, 7.745, 11.407], [6.604, 1.283, 13.943], [5.576, 1.42, 10.78], [7.325, 6.522, 11.353], [6.71, 7.757, 7.944], [0.316, 5.029, 7.849], [5.507, 0.451, 9.544], [4.067, 9.345, 11.385], [4.504, 6.445, 8.042], [2.979, 3.756, 7.744], [6.658, 3.955, 14.546], [2.894, 0.044, 11.132], [8.254, 5.175, 11.58], [4.164, 3.02, 8.569], [9.969, 6.948, 11.528], [6.115, 10.632, 18.217], [4.05, 3.232, 5.421], [2.068, 6.27, 9.503], [5.555, 2.891, 6.005], [9.772, 6.581, 14.699], [9.461, 0.794, 8.852], [3.743, 1.508, 8.977], [9.966, 0.881, 7.322], [-0.145, 0.562, 11.507], [0.534, 10.145, 7.01], [2.902, 4.169, 6.153], [2.411, 9.718, 8.749], [6.344, 6.323, 10.073], [6.595, 4.036, 5.493], [2.441, 5.576, 11.97], [0.008, 2.388, 7.045], [5.64, 9.492, 15.924], [8.512, 7.655, 11.26], [4.96, 9.542, 9.967], [3.459, 7.883, 11.164], [0.559, 6.25, 8.86], [9.084, 4.483, 6.092], [6.095, 9.144, 17.439], [1.488, 8.949, 7.663], [4.49, 3.731, 9.951], [8.576, 0.774, 6.512], [6.12, 1.372, 5.83], [6.996, 5.216, 7.793], [7.029, 0.372, 6.766], [2.241, 6.849, 11.028], [2.605, 8.134, 6.777], [6.599, 0.377, 8.391], [6.583, 7.89, 6.32], [3.059, 4.016, 12.977], [6.556, 5.457, 17.369], [5.882, 5.912, 23.491], [0.963, 0.664, 21.685], [3.097, 4.171, 19.339], [2.074, 9.411, 21.967], [1.33, 2.797, 16.289], [8.74, 4.163, 21.487], [9.294, 3.613, 17.602], [10.091, 4.044, 19.431], [0.782, 10.68, 17.215], [5.011, 1.734, 17.606], [3.44, 2.414, 23.456], [1.837, 4.762, 16.466], [9.988, 0.661, 23.073], [3.493, 0.665, 21.491], [8.689, 2.414, 23.447], [2.077, 2.414, 21.976], [7.324, 5.912, 21.964], [8.687, 5.917, 23.443], [5.884, 9.407, 23.492], [1.268, 4.308, 18.386], [0.631, 2.412, 23.5], [4.739, 0.659, 23.076], [3.491, 4.161, 21.492], [8.628, 0.46, 17.251], [4.952, 3.459, 12.446], [6.21, 4.16, 21.685], [3.179, 7.572, 19.308], [4.737, 7.659, 23.07], [9.705, 5.865, 19.305], [4.738, 4.16, 23.077], [7.326, 2.411, 21.969], [4.742, 2.925, 19.266], [2.205, 5.986, 19.955], [0.96, 4.162, 21.686], [4.304, 1.589, 15.726], [2.191, 9.298, 19.747], [8.738, 7.661, 21.48], [6.21, 0.661, 21.682], [7.476, 2.549, 19.838], [2.704, 6.752, 17.444], [1.545, 0.632, 19.105], [9.985, 4.162, 23.075], [4.687, 6.165, 17.134], [2.074, 5.914, 21.97], [0.63, 5.915, 23.494], [8.742, 0.666, 21.485], [7.733, 9.423, 19.913], [3.488, 7.66, 21.486], [5.883, 2.408, 23.496], [8.2, 0.758, 19.243], [6.572, 2.989, 17.417], [-0.38, 1.589, 19.089], [9.991, 1.837, 16.625], [2.038, 2.442, 19.917], [8.613, 2.612, 15.272], [4.643, 5.646, 19.254], [9.979, 8.081, 15.19], [9.985, 7.662, 23.067], [4.896, 6.665, 15.24], [0.957, 7.662, 21.675], [3.44, 9.41, 23.442], [7.324, 9.411, 21.962], [6.305, 4.276, 19.14], [3.703, 4.326, 17.261], [6.208, 7.661, 21.674], [0.632, 9.409, 23.492], [8.515, 7.55, 19.325], [8.689, 9.413, 23.437], [3.439, 5.915, 23.447], [3.114, 0.96, 17.932], [5.045, 10.683, 14.444], [1.857, 2.503, 12.828], [0.28, 5.508, 15.394], [9.629, 9.195, 16.822], [3.499, 8.258, 14.661], [2.901, 4.635, 14.737], [7.265, 5.9, 19.892], [10.085, 6.039, 10.128], [1.143, 0.629, 13.154], [7.832, 4.258, 16.382], [10.042, 8.468, 18.508], [2.734, 10.384, 14.292], [2.31, 0.995, 15.972], [7.528, 8.341, 17.526], [0.253, 0.991, 14.828], [0.071, 3.558, 13.922], [4.931, 8.132, 18.119], [6.424, 5.943, 14.306]]}, "run_times": ["melt and quench of 2 cells with the learned potential PET-MAD, 64 runs (162 atoms): 1,986 to 4,595 s each on 4 vCPUs (AMD EPYC, Intel Xeon).", "r²SCAN relaxation, 125 runs (162 atoms): 136 to 668 s each on 16 vCPUs (AMD EPYC, Intel Xeon).", "HSE06 single point, 4 runs (162 atoms): 524 to 683 s each on 16 vCPUs (AMD EPYC)."]}